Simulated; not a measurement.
{"reaction": "V(NtBu)(NEtMe)3 → V(NtBu)(NEtMe)2 + NEtMe", "what": "Loss of NEtMe from (tert-butylimido)tris(ethylmethylamido)vanadium as a radical, in the gas", "ligands": {"NtBu": "tert-butylimido", "NEtMe": "ethylmethylamido"}, "about": "Each species is calculated as one uncharged molecule in vacuum, in its lowest form found, whatever its form in a real solid, liquid or vapour. Molecules are chosen to fill series, and some have never been made.", "series": ["Loss of NEtMe from M(NtBu)(NEtMe)3 as a radical, in the gas", "Loss of X from V(NtBu)X3 as a radical, in the gas"], "method": {"program": "The DFT code, in Gaussian basis sets, with all electrons and scalar relativity (X2C).", "structures": "Shapes, conformers and spins were searched with the learned potential OrbMol-v2. The lowest few of each spin were then relaxed in PBE0-D3(BJ), which also gave the harmonic vibrations. That used x2c-TZVPPall on C and H, and the energies' basis on other atoms.", "energies": "Single points on those structures, each with a search for lower electronic states, in x2c-TZVPPall (quadruple zeta from K on) with added diffuse functions, and with no counterpoise correction. Open shells are unrestricted, and so is a singlet where that lowers it. Each species has the spin that is lowest in ωB97M-V, which is the main method. ωB97M(2) is a double hybrid. Its second-order term can fail badly for a partly filled d shell, above all in the first row.", "thermal_terms": "An ideal gas at 1 bar, of rigid rotors with PBE0-D3(BJ)'s unscaled harmonic vibrations. The entropy of modes under about 100 cm⁻¹ is damped by Grimme's formula. Only one conformer counts, so entropies and free energies of floppy molecules are rough. All the methods share these terms, and the spin–orbit shift.", "charges_and_bond_orders": "Intrinsic charges and spin populations come from the DFT code's own form of intrinsic atomic orbitals, and bond orders are Wiberg–Mayer indices in similar orbitals.", "spin_orbit_coupling": "Only degenerate radicals' first-order lowering is counted, from their PBE0 orbitals, or for a free atom from the DFT code's built-in PBE atom."}, "check_against_measurements": "This reaction counts as unchecked, as the check had too few cases like it. On 30 measured transition metals' bond enthalpies (nearly all to F, Cl or methyl, and none of them to Zr or Hf), ωB97M-V is off by a mean of 18 kJ/mol (4.8%), and passes the marks that were set beforehand.", "check_of_the_search": "Of 139 random reactions that were searched again, with 2.5 times the effort and other random starts, 0 of 263 species and 2 of 32 saddles came out over 4 kJ/mol lower. The largest fall in a barrier was 41 kJ/mol (13%). The reaction enthalpies moved by a mean of 0.1 kJ/mol (0.04%). That leaves out 1 whose repeat hadn't ended.", "doubts": ["Some of these results are doubtful; see the notes after them."], "products_less_reactants": {"enthalpy_at_298_K_kJ_per_mol": {"ωB97M-V": 269.5, "PBE0-D3(BJ)": 271.4, "r²SCAN-D4": 287.3, "ωB97M(2)": 325.4}, "agreement": "The 4 values agree on its sign. They span 56 kJ/mol, or 21% of ωB97M-V's.", "its_parts_kJ_per_mol": {"ωB97M-V electronic energy": 282.3, "spin–orbit shift": 0.0, "PBE0-D3(BJ) zero-point energy": -15.0, "heating to 298 K": 2.1}, "PBE0-D3(BJ)_entropy_at_298_K_J_per_mol_K": 216, "ωB97M-V_Gibbs_energy_at_1_bar_kJ_per_mol": {"298 K": 205, "500 K": 160, "700 K": 116}, "D3(BJ)_dispersion's_part_of_PBE0's_value_kJ_per_mol": 34.3}, "the_broken_bond_in_PBE0-D3(BJ)": {"ligand": "NEtMe", "distances_Å": {"V–N": 1.874}, "bond_order": 0.85, "relaxed_force_constant_N_per_m": 305, "ligand's_intrinsic_charge_e": -0.34, "ligand's_Bader_charge_e": -0.49, "electronic_energy_to_part_the_unrelaxed_fragments_kJ_per_mol": 332, "their_relaxation_afterwards_kJ_per_mol": {"the rest": -39, "the ligand": -9}}, "ceilings_on_the_rate": {"method": "A rough ceiling, as no path was searched: the equilibrium constant, times the rate at which the two products would rejoin if every collision of hard spheres 5 Å across did so, and at most kT/h. A barrier to rejoining, a change of spin or the need to line up makes the real rate lower, perhaps by powers of ten. It's the forward rate alone, in the high-pressure limit, so a small molecule at a reactor's pressure can be far slower, and a surface far faster. The rates aren't checked against measurements, and an error of 10 kJ/mol changes one 8-fold at 300 °C. The methods share their entropies, whose error can be tenfold too, and isn't in the spread.", "200 °C": {"log10_of_the_rate_per_s": {"ωB97M-V": -8.6, "PBE0-D3(BJ)": -8.8, "r²SCAN-D4": -10.5, "ωB97M(2)": -14.7}, "spread_across_methods_in_powers_of_ten": 6.2, "in_ωB97M-V": {"set_by": "the products' parting", "ΔH_kJ_per_mol": 268, "log10_of_the_prefactor_of_exp(−ΔH/RT)_per_s": 21.0}}, "300 °C": {"log10_of_the_rate_per_s": {"ωB97M-V": -3.4, "PBE0-D3(BJ)": -3.6, "r²SCAN-D4": -5.0, "ωB97M(2)": -8.5}, "spread_across_methods_in_powers_of_ten": 5.1, "in_ωB97M-V": {"set_by": "the products' parting", "ΔH_kJ_per_mol": 267, "log10_of_the_prefactor_of_exp(−ΔH/RT)_per_s": 20.9}}, "400 °C": {"log10_of_the_rate_per_s": {"ωB97M-V": 0.2, "PBE0-D3(BJ)": 0.1, "r²SCAN-D4": -1.2, "ωB97M(2)": -4.1}, "spread_across_methods_in_powers_of_ten": 4.3, "in_ωB97M-V": {"set_by": "the products' parting", "ΔH_kJ_per_mol": 266, "log10_of_the_prefactor_of_exp(−ΔH/RT)_per_s": 20.9}}}, "species": [{"species": "V(NtBu)(NEtMe)3", "name": "(tert-butylimido)tris(ethylmethylamido)vanadium", "formula": "C13H33N4V", "spin": "singlet", "starts_relaxed": {"by the learned potential": 48, "by DFT, until clearly higher": 2}, "in_PBE0-D3(BJ)": {"bonds_to_the_centre": [{"ligand": "NtBu", "count": 1, "distances_Å": {"V–N": 1.63}, "bond_order": 2.01, "relaxed_force_constant_N_per_m": 679, "ligand's_intrinsic_charge_e": -0.35}, {"ligand": "NEtMe", "count": 1, "distances_Å": {"V–N": 1.84}, "bond_order": 1.0, "relaxed_force_constant_N_per_m": 342, "ligand's_intrinsic_charge_e": -0.24}, {"ligand": "NEtMe", "count": 1, "distances_Å": {"V–N": 1.874}, "bond_order": 0.85, "relaxed_force_constant_N_per_m": 305, "ligand's_intrinsic_charge_e": -0.34}, {"ligand": "NEtMe", "count": 1, "distances_Å": {"V–N": 1.854}, "bond_order": 0.95, "relaxed_force_constant_N_per_m": 329, "ligand's_intrinsic_charge_e": -0.29}], "angles_degrees": {"N–V–N": [106, 107, 108, 114, 115]}, "centre's_charge_e": {"intrinsic": 1.22, "Bader": 2.02}, "dipole_moment_D": 0.4, "highest_filled_level_eV": -5.72, "orbital_gap_eV": 4.85, "zero_point_energy_kJ_per_mol": 1203.7, "entropy_at_298_K_J_per_mol_K": 706, "strongest_harmonic_infrared_bands_[cm⁻¹,km/mol]": [[1024, 252], [1312, 310], [2981, 302], [2987, 257], [3128, 197]], "atoms_Å": "V 0.000 0.000 0.000; C 1.802 -0.091 3.491; C 0.462 -0.572 2.935; C 0.414 -2.100 2.931; C -0.680 -0.019 3.788; N 0.313 -0.084 1.597; H 2.626 -0.487 2.896; H 1.931 -0.425 4.523; H 1.853 0.998 3.469; H 0.532 -2.493 3.944; H 1.215 -2.501 2.308; H -0.539 -2.446 2.529; H -1.643 -0.335 3.384; H -0.652 1.071 3.803; H -0.600 -0.381 4.816; C -0.572 3.034 -2.046; C -1.367 1.801 -1.641; N -1.175 1.392 -0.263; C -1.778 2.279 0.697; H -0.725 3.258 -3.104; H 0.492 2.864 -1.876; H -0.872 3.913 -1.474; H -2.439 1.976 -1.815; H -1.092 0.967 -2.295; H -2.853 2.390 0.498; H -1.652 1.878 1.699; H -1.337 3.283 0.674; C -2.949 -2.198 0.407; C -2.243 -1.695 -0.845; N -0.811 -1.536 -0.701; C -0.093 -2.789 -0.722; H -2.557 -3.164 0.731; H -4.020 -2.318 0.227; H -2.815 -1.486 1.224; H -2.439 -2.389 -1.676; H -2.674 -0.732 -1.129; H -0.300 -3.335 -1.653; H -0.354 -3.453 0.113; H 0.981 -2.608 -0.672; C 3.761 -0.821 -0.018; C 2.924 0.434 -0.208; N 1.645 0.179 -0.835; C 1.734 0.054 -2.272; H 3.237 -1.525 0.632; H 3.962 -1.322 -0.967; H 4.723 -0.582 0.441; H 2.745 0.899 0.762; H 3.487 1.162 -0.811; H 2.459 -0.716 -2.566; H 2.047 0.996 -2.744; H 0.772 -0.238 -2.695"}}, {"species": "V(NtBu)(NEtMe)2", "name": "(tert-butylimido)bis(ethylmethylamido)vanadium", "formula": "C10H25N3V", "spin": "doublet", "⟨S²⟩_in_ωB97M-V": 0.777, "starts_relaxed": {"by the learned potential": 56, "by DFT, until clearly higher": 2}, "in_PBE0-D3(BJ)": {"bonds_to_the_centre": [{"ligand": "NtBu", "count": 1, "distances_Å": {"V–N": 1.634}, "bond_order": 2.03, "relaxed_force_constant_N_per_m": 682, "ligand's_intrinsic_charge_e": -0.4}, {"ligand": "NEtMe", "count": 2, "distances_Å": {"V–N": 1.871}, "bond_order": 0.93, "relaxed_force_constant_N_per_m": 298, "ligand's_intrinsic_charge_e": -0.34}], "angles_degrees": {"N–V–N": [112, 117, 130]}, "centre's_charge_e": {"intrinsic": 1.09, "Bader": 1.74}, "centre's_intrinsic_spin_population": 1.29, "dipole_moment_D": 1.24, "highest_filled_level_eV": -5.63, "orbital_gap_eV": 4.74, "zero_point_energy_kJ_per_mol": 911.1, "entropy_at_298_K_J_per_mol_K": 608, "strongest_harmonic_infrared_bands_[cm⁻¹,km/mol]": [[1284, 134], [1315, 305], [2989, 140], [3047, 133], [3129, 155]], "atoms_Å": "V 0.000 0.000 0.000; C -2.184 -2.960 1.205; C -1.713 -2.536 -0.186; C -0.872 -3.655 -0.803; C -2.916 -2.245 -1.083; N -0.915 -1.352 -0.071; H -2.779 -3.874 1.146; H -2.795 -2.179 1.659; H -1.327 -3.143 1.854; H 0.004 -3.855 -0.184; H -0.533 -3.372 -1.800; H -1.455 -4.575 -0.884; H -3.531 -3.140 -1.203; H -2.581 -1.919 -2.069; H -3.532 -1.456 -0.652; C 1.290 -1.307 -3.318; C 1.876 -1.253 -1.916; N 1.463 -0.081 -1.163; C 2.220 1.094 -1.531; H 1.576 -0.438 -3.914; H 1.635 -2.199 -3.846; H 0.200 -1.335 -3.263; H 2.974 -1.274 -1.973; H 1.573 -2.144 -1.368; H 1.831 1.991 -1.043; H 3.279 0.994 -1.256; H 2.177 1.284 -2.610; C -3.130 1.066 0.994; C -1.966 1.927 1.425; N -0.697 1.452 0.939; C 0.390 2.327 1.319; H -3.193 1.018 -0.094; H -3.013 0.049 1.366; H -4.067 1.474 1.379; H -2.122 2.958 1.071; H -1.939 1.989 2.524; H 0.430 2.465 2.408; H 1.362 1.906 1.030; H 0.311 3.322 0.856"}}, {"species": "NEtMe", "name": "ethylmethylaminyl radical", "formula": "C3H8N", "smiles": "CC[N]C", "spin": "doublet", "⟨S²⟩_in_ωB97M-V": 0.754}], "notes_on_the_results": {"doubts": ["The reaction energy by ωB97M(2) lies 38 kJ/mol outside the range of ωB97M-V, PBE0-D3(BJ) and r²SCAN-D4. Either side may be wrong, as where one determinant describes a species badly."]}, "run_times": ["search over shapes, conformers and spins, with the learned potential OrbMol-v2, 3 runs (12 to 51 atoms): 22 to 1,163 s each on 4 vCPUs (AMD EPYC, Intel Xeon).", "PBE0-D3(BJ) relaxations and vibrations, in the DFT code (51 atoms): 2,367 s on 32 vCPUs (Intel Xeon).", "single points in four functionals, with PBE0's charges and bond orders, in the DFT code (51 atoms): 942 s on 32 vCPUs (Intel Xeon).", "PBE0-D3(BJ) relaxations and vibrations, in the DFT code (39 atoms): 1,333 s on 16 vCPUs (AMD EPYC).", "single points in four functionals, with PBE0's charges and bond orders, in the DFT code (39 atoms): 500 s on 16 vCPUs (AMD EPYC).", "PBE0-D3(BJ) relaxations and vibrations, in the DFT code (12 atoms): 32 s on 4 vCPUs (AMD EPYC).", "single points in four functionals, with PBE0's charges and bond orders, in the DFT code (12 atoms): 47 s on 4 vCPUs (AMD EPYC).", "PBE0-D3(BJ) single points of the two unrelaxed fragments, in the DFT code (39 atoms): 42 s on 16 vCPUs (AMD EPYC)."]}